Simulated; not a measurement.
{"formula": "Ac2MnO2Se2", "space_group": "P-4m2", "property": "relaxed structure and formation energy", "method": {"name": "r²SCAN", "program": "dft", "known_error": "On compounds other than oxides and halides in our tests, it missed measured formation enthalpies by 0.06 eV per atom and volumes by 1.6% on average."}, "notes": ["A learned potential took the relaxation's first steps, and DFT finished it. No distortion of lower symmetry was looked for, except any that an order of spins or orbitals brings, so the crystal may be unstable against one.", "The values with spin–orbit coupling rest on a further run, with no atom moved and the spins started along c. All the others leave it out.", "The hull is built from a list of measured and predicted phases of these elements, in the same method. Most of those were relaxed by a learned potential and then loosely by DFT, which in a few left the potential's cell as it was.", "In our tests the cohesive energies of 22 transition metals missed by 0.4 eV per atom on average, and a compound carries its elements' errors in proportion.", "A label such as O1 counts that element's sites, in the structure's order.", "Actinium has no stable isotope, so this crystal is radioactive.", "Its gap is called direct or indirect in the zone of the magnetic cell, which is twice as large as the crystal's primitive cell and folds its bands.", "With spin–orbit coupling a gap in r²SCAN is usually too narrow, so it needn't be nearer the real one than the gap without.", "r²SCAN can choose the wrong magnetic order, or give one to a crystal that really has none."], "caution": "Some of these results are doubtful; see the notes after them.", "structure": {"cell": {"a": 4.169, "c": 9.233}, "sites": [["Mn", "1a", 0, 0, 0], ["Ac", "2g", 0, 0.5, 0.3588], ["O", "1c", 0.5, 0.5, 0.5], ["O", "1d", 0, 0, 0.5], ["Se", "2g", 0, 0.5, 0.8388]], "relaxed_in": "r²SCAN", "before_relaxation": {"source": "a guess, made by putting other elements into another crystal's structure, and relaxing or resizing it with learned potentials", "space_group": "P-4m2", "cell": {"a": 4.143, "c": 9.406}, "sites": [["Mn", "1a", 0, 0, 0], ["Ac", "2g", 0, 0.5, 0.36], ["O", "1c", 0.5, 0.5, 0.5], ["O", "1d", 0, 0, 0.5], ["Se", "2g", 0, 0.5, 0.8355]]}}, "values": {"formation_energy_eV_per_atom": -2.695, "energy_above_hull_meV_per_atom": 0, "cohesive_energy_eV_per_atom": 5.7, "band_gap_eV": 2.42, "gap_is_direct": true, "least_direct_gap_eV": 2.42, "density_g_per_cm3": 7.23, "volume_Å3_per_atom": 22.92, "magnetic_order": "antiferromagnetic", "kind_of_order_is_decided_in_this_method": true, "net_moment_μB_per_formula_unit": 0.0, "formation_energy_with_spin_orbit_eV_per_atom": -2.692, "band_gap_with_spin_orbit_eV": 2.32, "dimensions_of_bonding": 3, "is_polar": false, "nearest_neighbours_Å": {"Ac–O": 2.46, "Mn–Se": 2.56}, "neighbours": {"Mn": "4 Se at 2.56 Å [MnSe₄ tetrahedron]", "Ac": "4 O at 2.46 Å and 4 Se at 3.47 Å [AcO₄Se₄ square antiprism]", "O1": "4 Ac at 2.46 Å", "O2": "4 Ac at 2.46 Å", "Se": "2 Mn at 2.56 Å (109° apart) and 4 Ac at 3.47 Å"}, "shortest_distances_of_other_pairs_Å": {"Mn–Ac": 3.91, "Ac–Ac": 3.94}, "lowest_mixture_of_other_formulas": [{"formula": "Ac2O2Se", "space_group": "I4/mmm", "share_of_atoms": 0.714, "formation_energy_eV_per_atom": -3.364, "structure_is_from": "our own calculations"}, {"formula": "MnSe", "space_group": "F-43m", "share_of_atoms": 0.286, "formation_energy_eV_per_atom": -0.94, "structure_is_from": "the Materials Project"}], "energy_above_that_mixture_meV_per_atom": -24}, "notes_on_the_results": {"notes": ["Through its 4 Se, Mn shares edges with 4 Ac, and corners with 4 Mn (Mn–Se–Mn 109°) and 8 Ac. Through its 4 O and 4 Se, Ac shares faces with 4 Ac, edges with 2 Mn and 4 Ac, and corners with 4 Mn and 4 Ac.", "The formation energy is relative to antiferromagnetic δ-Mn (lower in r²SCAN than its usual form), fcc Ac, O₂ molecules and trigonal Se.", "The MnSe in the mixture lies 40 meV per atom below its usual form, which is in space group Fm-3m (COD 1541251).", "Learned potentials relaxed some other structures of this formula and put them higher, and DFT didn't calculate them, so one may still be lower. The nearest is in space group Cmc2_1, and is estimated to lie about 10 meV per atom higher.", "The relaxed crystal is itself among the listed phases, one built by analogy with a form of Ce₂MnO₂Se₂.", "Without a U, the gap in r²SCAN of a compound with moments on an open d shell can be several times too narrow."]}, "run_times": {"relaxation_and_ground_state": ["The learned potential PET-OMat, first guess at the structure, which DFT may not use (7 atoms): 12 s on 4 vCPUs (AMD EPYC).", "r²SCAN single point, 10 runs (spin-polarised): from 22 s (7 atoms, 75 k-points, light settings) to 80 s (7 atoms, 256 k-points) on 4 vCPUs (Intel Xeon), summing to 6.5 min.", "r²SCAN relaxation (7 atoms, 64 k-points, spin-polarised, 8 steps): 2.7 min on 4 vCPUs (Intel Xeon).", "r²SCAN relaxation (14 atoms, 32 k-points, spin-polarised, 5 steps): 47 s on 16 vCPUs (Intel Xeon).", "r²SCAN single point with band energies, 3 runs (14 atoms, 147 k-points, spin-polarised): from 34 s (bands at 13 k-points) to 58 s (bands at 39 k-points) on 16 vCPUs (Intel Xeon), summing to 2.2 min.", "r²SCAN single point with band energies (14 atoms, 32 k-points, bands at 9 k-points, spin-polarised): 74 s on 4 vCPUs (Intel Xeon).", "r²SCAN+SOC single point with band energies, 2 runs (14 atoms, 32 k-points): 1.7 min (bands at 9 k-points) and 6.1 min (with a search for the band edges over many further k-points) on 16 vCPUs (Intel Xeon).", "Together these used 3.6 vCPU-hours."]}}